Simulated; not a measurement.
{"fragment": "Rh(CH2CHCH2)(CO)", "formula": "RhC4H5O", "face": "Rh(100)", "about": "Part of a network of reactions for the thermal atomic layer deposition of Rh on itself. The slab was cut from the crystal at rev-vdW-DF2's lattice (a = 3.811 Å), and is 7.6 Å thick, with its lowest 60% of atoms held. In rev-vdW-DF2 its surface energy is 14% above that of the lowest face that was tried, (111). In rev-vdW-DF2's tests of this slab with Cl, CO and an adatom, a finer k-mesh than the energies' moved an energy of adsorption by up to 0.01 eV (0.6%), a wider cell (where the site was the same) by 0.007 eV (0.4%), and more held layers by 0.02 eV (1.1%), where the percentages are of those energies' mean size.", "method": "Plane-wave PAW DFT. rev-vdW-DF2 made the structures and vibrations, from starts that learned potentials proposed, and r²SCAN+rVV10, optB88-vdW and RPBE are single points on those structures. optB88-vdW is close kin to rev-vdW-DF2, so their agreement shows little, and RPBE has no dispersion, so it binds large fragments too weakly. A star marks what is adsorbed. Each fragment is alone in its cell on a clean face, where a film that grows is crowded and rough. Energies are electronic, with no zero-point energy unless they say so. The slab is Rh80, with its lowest 48 atoms held, in a cell of 1.16 nm² by 25 Å, with a dipole correction. Its k-mesh is 2×2 shifted for structures and 3×3 for energies, which are extrapolated from a Gaussian smearing of 0.2 eV. Each energy had a search for lower electronic states. rev-vdW-DF2's also tested for a magnet, and the other methods have spin only where it found one. Free molecules and solids were relaxed in rev-vdW-DF2 too, in cells and meshes of their own, and each method has one cutoff for them and the slab. Atoms count as bonded within 1.22 times the sum of their covalent radii plus 0.1 Å, and hollows of different stacking aren't told apart. Wavenumbers are with the slab held still, so by the reduced mass the stretch of a bond to one of its atoms is too low, by up to about half where that atom is much the lighter.", "search": "The learned potential PET-MAD relaxed 112 starts, which were made by docking it at random sites. It then tried 96 changes to the lowest. Another learned potential relaxed 144 more starts. DFT relaxed 5 of the proposed structures.", "known_errors": ["Against 9 binding energies of H, O and small molecules on Ru, Rh and Ir, derived from measurements, the mean absolute error was 0.33 eV (29% of the mean size) in rev-vdW-DF2, 0.49 (43%) in r²SCAN+rVV10, 0.33 (29%) in optB88-vdW and 0.29 (25%) in RPBE. In rev-vdW-DF2, all of them were too strong. RPBE's error is mostly that of NH₃ and two alkanes, which it binds too weakly or not at all. In rev-vdW-DF2, 7 differences between them of over 0.2 eV (0.61 on average) were 25% off, and 100% had the right sign. So rev-vdW-DF2 missed our pass mark (0.2 eV and 25%, with differences under 50% off and 85% right in sign). Trends between faces are barely tested. No measured case had a halogen, a precursor or a large ligand, or was on Mo or a compound.", "In all 26 whole reactions that were checked against tabulated enthalpies (of metal halides, carbonyls and RuO₄), all four methods put the way from the gaseous precursor to the film too far uphill, by a mean 1.6 to 1.9 eV a molecule (47% to 57% of the mean size). Their spread doesn't show this error, and how it's shared among the steps is unknown.", "A random 75 early fragments were searched again, about three times as hard and from another seed. In rev-vdW-DF2 that found a state over 0.1 eV lower (3% of a mean formation energy) in 6 of them, by at most 0.8 eV. The larger ones among them had had about 50 to 65 starts on PET-MAD, where later ones have 112."], "first_starts_that_became_something_else_on_PET-MAD": {"Rh(CO)* + CH2CHCH2*": 3, "RhH(CH2CHCH)(CO)*": 1, "Rh(CH2CHCH)(CO)* + H*": 1}, "formation_energy_eV": {"reaction": "Rh(solid) + 4 CH4(g) + H2O(g) → Rh(CH2CHCH2)(CO)* + 6.5 H2(g)", "rev-vdW-DF2": 3.07, "r²SCAN+rVV10": 3.25, "optB88-vdW": 3.02, "RPBE": 4.69, "range": "1.67 eV, 48% of their mean size (0.23 eV without RPBE)", "signs": "agree"}, "in_rev-vdW-DF2": {"bonded": "Rh to 4 Rh; C to 1 Rh (×4)", "bonds_to_the_slab_Å": {"Rh1–Rh(s)": [2.56, 2.59, 2.61, 2.65], "C2–Rh(s)": [2.17], "C5–Rh(s)": [2.23], "C7–Rh(s)": [2.17], "C10–Rh(s)": [2.03]}, "own_bonds_Å": {"C2–C5": 1.43, "Rh1–C7": 2.29, "C5–C7": 1.47, "Rh1–H8": 1.94, "C7–H8": 1.15, "Rh1–C10": 1.97, "C10–O11": 1.18}, "bader_charge_e": -0.33, "bader_charges_e": {"Rh1": 0.16, "C2": -0.15, "C5": -0.06, "C7": -0.2, "C10": 0.82, "O11": -1.08}, "work_function_eV": {"clean": 5.37, "with_it": 5.03}, "d_band_centre_of_the_bonded_atoms_when_clean_eV": -1.69, "largest_move_of_a_slab_atom_Å": 0.19, "wavenumbers_cm-1": "30 71 97 113 138 160 173 194 267 308 344 370 403 408 468 618 699 840 895 924 966 1114 1148 1185 1285 1355 1401 1816 2401 2778 2955 3030 3072", "poses_and_their_eV_above_it_on_the_structures_mesh": [["Rh to 4 Rh; C to 1 Rh (×4)", 0.0], ["Rh to 4 Rh; C to 1 Rh (×3); C to 2 Rh", 0.02], ["Rh to 4 Rh; C to 1 Rh (×4)", 0.02], ["Rh to 4 Rh; C to 1 Rh (×2); C to 2 Rh (×2)", 0.04], ["Rh to 4 Rh; C to 2 Rh; C to 1 Rh (×2)", 0.06]], "structure_Å": "Rh1 0.00 0.00 1.77; C2 2.45 -4.04 2.02; H3 2.36 -5.04 2.46; H4 3.47 -3.61 2.09; C5 1.35 -3.13 2.16; H6 0.41 -3.53 2.55; C7 1.50 -1.67 2.20; H8 0.80 -1.25 3.01; H9 2.52 -1.33 2.44; C10 -1.29 1.43 2.18; O11 -1.76 2.05 3.06; Rh(s) 1.47 -1.38 0.04; Rh(s) 1.41 1.36 0.03; Rh(s) -1.32 -1.33 0.03; Rh(s) -1.39 1.46 0.14; Rh(s) 1.38 -4.04 0.12"}, "run_times": ["a search for a fragment's poses with the learned potential PET-MAD (91 atoms): 996 s on 16 vCPUs (AMD EPYC).", "relaxations with a learned potential, and not DFT (91 atoms): 21 s on one shared H100.", "rev-vdW-DF2 relaxation of a slab, 6 runs (80 to 91 atoms): 67 to 1,105 s each on 16 vCPUs (AMD EPYC, Intel Xeon).", "rev-vdW-DF2 single point on a slab, with a search for lower electronic states, 4 runs (80 to 91 atoms): 36 to 1,015 s each on 16 vCPUs (AMD EPYC, Intel Xeon).", "r²SCAN+rVV10 single point on a slab, with a search for lower electronic states, 2 runs (80 to 91 atoms): 157 to 342 s each on 16 vCPUs (AMD EPYC).", "optB88-vdW single point on a slab, with a search for lower electronic states, 2 runs (80 to 91 atoms): 103 to 129 s each on 16 vCPUs (AMD EPYC, Intel Xeon).", "RPBE single point on a slab, with a search for lower electronic states, 2 runs (80 to 91 atoms): 105 to 153 s each on 16 vCPUs (Intel Xeon).", "rev-vdW-DF2 force constants of an adsorbate by finite differences in the DFT code, 2 runs (91 atoms): 976 to 1,167 s each on 16 vCPUs (Intel Xeon)."]}